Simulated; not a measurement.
{"formula": "KCO2N6", "space_group": "P-1", "property": "refractive index and optical absorption", "method": {"name": "r²SCAN by independent particles, moved to HSE06's gap, without excitons, local fields, phonons or spin–orbit coupling", "program": "dft", "known_error": "In our tests on 54 crystals with direct gaps over 1.2 eV, it missed the refractive index measured below the gap by 3% on average, while Abbe numbers were about a quarter too high, and absorption near the edge was often only half the measured."}, "notes": ["Local fields, which are strong in a molecule or a molecular ion, would lower the index most along its bonds, and can halve the birefringence, though they hardly changed a carbonate's.", "Coordinates of k are in the reciprocal axes of the conventional cell.", "The remaining notes are on the crystal's structure and ground state.", "The gap in r²SCAN is typically 20 to 30% too narrow, by our tests."], "values": {"refractive_index_at_long_wavelengths": 1.74, "electronic_permittivity": 3.03, "refractive_index_at_589_nm": 1.78, "refractive_index_at_589_nm_by_polarisation": {"at 46° from b": 1.6, "at 22° from a": 1.78, "at 10° from c": 1.95}, "birefringence_at_long_wavelengths": 0.319, "birefringence_at_589_nm": 0.347, "abbe_number": 25, "onset_of_direct_absorption_at_1_per_μm_eV": 4.25, "onset_above_band_gap_eV": 0.01, "onset_of_direct_absorption_at_10_per_μm_eV": 5.15, "direct_absorption_at_589_nm_per_μm": 0, "efficiency_of_an_ideal_solar_cell_0.5_μm_thick_by_direct_absorption_percent": 0.0}, "structure": {"cell": {"a": 5.147, "b": 6.849, "c": 8.458, "alpha": 67.54, "beta": 86.07, "gamma": 71.05}, "sites": [["K", "2i", 0.0785, 0.2869, 0.3423], ["C", "2i", 0.4343, 0.9216, 0.0014], ["O", "2i", 0.3265, 0.3409, 0.6338], ["O", "2i", 0.3961, 0.8049, 0.5275], ["N", "2i", 0.1921, 0.6953, 0.0862], ["N", "2i", 0.223, 0.8598, 0.2814], ["N", "2i", 0.2703, 0.7138, 0.9338], ["N", "2i", 0.2941, 0.8243, 0.1325], ["N", "2i", 0.423, 0.8505, 0.8777], ["N", "2i", 0.4422, 0.7683, 0.3925]], "relaxed_in": "r²SCAN", "starting_structure": "a calculated one from the Materials Cloud three-dimensional crystals database, as copied in the data set Massive Atomic Diversity"}, "ground_state": {"method": "r²SCAN", "program": "dft", "energy_above_hull_meV_per_atom": 694, "magnetic_order": "none"}, "notes_on_the_results": {"notes": ["Every transition is moved up by 1.03 eV, which makes the least direct gap 4.24 eV, as in HSE06. That is also its band gap.", "The transition across r²SCAN's least direct gap, at the zone-boundary point k = (0.5, 0, −0.5), is weak: its Kane energy 2|p|²/m is 0.44 eV, as a mean over polarisations. The first transition at that point whose mean Kane energy is 1 eV or more lies 0.90 eV higher.", "Some polarisation reaches 1 per μm at 4.24 eV, and at 5.10 eV all of them do, a spread of 0.86 eV. The first polarisation lies nearly perpendicular to the ab plane and the last at 40° from b, 87° apart.", "Up to 11 eV, the mean ε₂, smoothed by 0.1 eV, has 7 peaks, of which the lowest in energy and the most prominent are 0.73 at 4.5 eV, 6.0 at 5.6 eV, 3.5 at 6.9 eV and 1.6 at 10.6 eV.", "The onsets share the error of HSE06's gap. In our tests on crystals other than halides to which it gave 4 to 6 eV, HSE06 missed 14 measured band gaps by 0.4 eV on average, nearly always too narrow, and 28 edges of absorption by as much, either way."]}, "run_times": {"this_property": ["HSE06 single point with band energies (20 atoms, 24 k-points, bands at 4 k-points): 30 s on 16 vCPUs (Intel Xeon).", "r²SCAN single point with independent-particle optics (20 atoms, 72 k-points, 113 bands, k·p interpolation between the k-points): 22 s on 16 vCPUs (Intel Xeon).", "r²SCAN single point with independent-particle optics (20 atoms, 72 k-points, 1 k-point for the optics, 31 empty bands): 11 s on 16 vCPUs (Intel Xeon).", "Together these used 17 vCPU-minutes."]}}